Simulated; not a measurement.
{"formula": "BaGa2GeSe6", "space_group": "P1", "property": "phonon spectrum", "method": {"name": "harmonic phonons by finite displacements in r²SCAN+rVV10", "program": "The DFT code for the forces and phonopy 4.13 for the dynamical matrices, with our own scripts for the force constants, their interpolation and the sums", "known_error": "In our tests of r²SCAN on insulators without moments, the highest optical frequency at Γ, without any longitudinal shift, was typically 1.3% from the measured one (91 crystals) and the entropy at 298 K 1.2% (62), with nine in ten within about 6 and 4%, but one soft polar mode was 30% too low. Those tests had phonopy's usual interpolation, and not this one, which hasn't been tested against measurement. It's least sure for the softest sound waves, which it can make too stiff or too soft, and so for the displacements, above all in layers, chains or molecules."}, "notes": ["The force constants are from frozen waves at 8 distinct wavevectors, on a superlattice that is at least 12 Å across.", "The LO–TO splitting is from Born charges and ε∞ found by perturbation theory with r²SCAN.", "The optical frequencies at Γ are without the shift of the longitudinal modes.", "The sums over the modes are given whether or not the crystal survives to each temperature, and leave out anharmonicity and thermal expansion.", "An instability between the calculated wavevectors could be missed, as could a weak one to a uniform strain.", "The Debye temperature is that of a Debye spectrum with the same mean frequency, and can lie far from the usual one, which rests on the sound waves.", "Wavevectors q are in the reciprocal axes of the conventional cell.", "The remaining notes are on the crystal's structure and ground state.", "The gap in r²SCAN+rVV10 is typically 20 to 30% too narrow, by our tests."], "structure": {"cell": {"a": 6.482, "b": 6.543, "c": 6.621, "alpha": 99.33, "beta": 102.23, "gamma": 99.08}, "sites": [["Ba", "1a", 0, 0, 0], ["Ga", "1a", 0.5412, 0.394, 0.8313], ["Ga", "1a", 0.806, 0.5329, 0.4162], ["Ge", "1a", 0.389, 0.8206, 0.5576], ["Se", "1a", 0.1259, 0.5893, 0.2783], ["Se", "1a", 0.2496, 0.1347, 0.5843], ["Se", "1a", 0.4455, 0.7372, 0.8956], ["Se", "1a", 0.5755, 0.2554, 0.1467], ["Se", "1a", 0.7219, 0.881, 0.4672], ["Se", "1a", 0.8866, 0.4474, 0.7573]], "relaxed_in": "r²SCAN+rVV10", "starting_structure": "a calculated one from the Materials Project"}, "values": {"has_imaginary_modes": false, "highest_frequency_cm-1": 302, "optical_frequencies_at_gamma_cm-1": [48, 50, 57, 70, 76, 79, 84, 86, 88, 106, 112, 119, 121, 124, 132, 187, 197, 209, 223, 235, 250, 252, 262, 269, 273, 287, 293], "highest_longitudinal_frequency_at_gamma_cm-1": 302, "frequencies_at_zone_boundary_cm-1": {"q = (0, 0, 1/2)": [26, 39, 42, 48, 54, 60, 63, 74, 84, 86, 93, 93, 97, 102, 110, 116, 134, 135, 190, 195, 210, 225, 236, 246, 259, 267, 272, 277, 288, 302], "q = (1/2, 0, 0)": [31, 38, 41, 48, 57, 58, 64, 76, 82, 87, 91, 95, 100, 102, 109, 116, 132, 135, 189, 196, 209, 232, 236, 250, 252, 265, 269, 276, 294, 300], "q = (0, 1/2, 0)": [34, 40, 41, 50, 55, 59, 65, 74, 80, 86, 91, 96, 97, 104, 106, 119, 130, 137, 186, 200, 208, 224, 240, 248, 258, 265, 274, 282, 287, 296], "q = (0, 1/2, 1/2)": [35, 46, 48, 54, 58, 61, 64, 72, 80, 85, 90, 97, 101, 103, 108, 115, 124, 139, 186, 195, 209, 226, 239, 247, 256, 270, 274, 280, 287, 300], "q = (1/2, 1/2, 0)": [37, 44, 48, 55, 59, 63, 64, 74, 79, 84, 90, 98, 100, 104, 109, 114, 122, 138, 185, 200, 206, 231, 239, 246, 254, 265, 271, 284, 292, 298], "q = (1/2, 0, 1/2)": [38, 45, 49, 55, 57, 60, 64, 75, 79, 85, 89, 96, 99, 104, 106, 115, 127, 137, 188, 195, 209, 228, 237, 246, 255, 266, 275, 280, 295, 298], "q = (1/2, 1/2, 1/2)": [44, 47, 49, 59, 61, 62, 72, 74, 79, 83, 91, 92, 97, 106, 108, 112, 118, 138, 187, 194, 209, 228, 242, 246, 249, 270, 275, 283, 293, 299]}, "dispersion_cm-1": {"(ζ, 0, 0)": {"ζ = 0": [0, 0, 0, 49, 50, 64, 72, 76, 79, 85, 86, 89, 109, 112, 120, 122, 126, 132, 187, 198, 209, 232, 236, 251, 253, 264, 271, 274, 292, 298], "ζ = 1/4*": [20, 26, 43, 48, 52, 62, 66, 75, 79, 81, 87, 93, 103, 110, 115, 118, 132, 133, 188, 198, 209, 232, 236, 251, 252, 264, 270, 275, 293, 299], "ζ = 1/2": [31, 38, 41, 48, 57, 58, 64, 76, 82, 87, 91, 95, 100, 102, 109, 116, 132, 135, 189, 196, 209, 232, 236, 250, 252, 265, 269, 276, 294, 300]}, "(0, ζ, 0)": {"ζ = 0": [0, 0, 0, 48, 56, 61, 71, 76, 79, 84, 86, 90, 107, 114, 121, 123, 124, 132, 188, 197, 209, 224, 240, 251, 259, 262, 273, 284, 287, 293], "ζ = 1/4*": [21, 27, 42, 48, 55, 61, 66, 72, 79, 84, 87, 94, 101, 110, 114, 120, 131, 135, 187, 199, 208, 224, 239, 250, 258, 264, 273, 283, 287, 295], "ζ = 1/2": [34, 40, 41, 50, 55, 59, 65, 74, 80, 86, 91, 96, 97, 104, 106, 119, 130, 137, 186, 200, 208, 224, 240, 248, 258, 265, 274, 282, 287, 296]}, "(0, 0, ζ)": {"ζ = 0": [0, 0, 0, 49, 50, 63, 71, 77, 79, 84, 88, 88, 107, 113, 120, 124, 124, 132, 187, 197, 209, 224, 237, 250, 257, 265, 273, 277, 287, 302], "ζ = 1/4*": [17, 26, 43, 49, 50, 60, 66, 75, 78, 83, 89, 93, 100, 109, 115, 119, 132, 134, 189, 196, 209, 225, 236, 248, 258, 266, 273, 276, 287, 302], "ζ = 1/2": [26, 39, 42, 48, 54, 60, 63, 74, 84, 86, 93, 93, 97, 102, 110, 116, 134, 135, 190, 195, 210, 225, 236, 246, 259, 267, 272, 277, 288, 302]}}, "density_of_states": {"bin_width_cm-1": 20, "percent_of_modes": [0, 4, 13, 12, 13, 11, 7, 0, 0, 7, 3, 6, 7, 8, 8, 0]}, "mean_frequency_cm-1": 148, "mean_frequency_by_element_cm-1": {"Ba": 53, "Ga": 181, "Ge": 207, "Se": 143}, "debye_temperature_of_the_mean_frequency_K": 284, "widest_gap_cm-1": 46, "branch_groups": [{"branches": 18, "range_cm-1": [0, 139], "kinetic_energy_percent": {"Se": 62, "Ba": 17, "Ga": 15}}, {"branches": 3, "range_cm-1": [185, 210], "kinetic_energy_percent": {"Se": 96}}, {"branches": 9, "range_cm-1": [223, 302], "kinetic_energy_percent": {"Se": 43, "Ga": 37, "Ge": 20}}], "zero_point_energy_meV_per_atom": 27.5, "vibrational_free_energy_meV_per_atom": {"50 K": 26, "100 K": 20, "200 K": -4, "298 K": -39, "600 K": -191, "1000 K": -451}, "vibrational_entropy_J_per_K_mol_atoms": {"50 K": 6.6, "100 K": 16.1, "200 K": 29.9, "298 K": 39.0, "600 K": 56.0, "1000 K": 68.6}, "isochoric_heat_capacity_J_per_K_mol_atoms": {"50 K": 10.1, "100 K": 17.1, "200 K": 22.2, "298 K": 23.6, "600 K": 24.6, "1000 K": 24.8}, "isochoric_specific_heat_at_298_K_J_per_g_K": 0.287, "mean_on_site_force_constant_N_per_m": {"Ba": 26, "Ga": 165, "Ge": 226, "Se": 123}, "rms_displacement_along_one_axis_at_298_K_Å": {"Ba": 0.156, "Ga": 0.109, "Ge": 0.103, "Se": 0.114}, "rms_displacement_along_one_axis_at_0_K_Å": {"Ba": 0.05, "Ga": 0.044, "Ge": 0.042, "Se": 0.046}, "rms_displacement_by_axis_at_298_K_Å": {"Ba": {"a": 0.157, "b": 0.159, "c": 0.155}, "Ga": {"a": 0.114, "b": 0.108, "c": 0.107}, "Ge": {"a": 0.099, "b": 0.104, "c": 0.109}, "Se": {"a": 0.117, "b": 0.114, "c": 0.115}}}, "ground_state": {"method": "r²SCAN+rVV10", "program": "dft", "energy_above_hull_meV_per_atom": 0, "magnetic_order": "none"}, "notes_on_the_results": {"notes": ["For the interpolation, each force constant, apart from the dipoles' part, which is summed by Ewald's method, is shared among its pair's periodic images, with weights that fall as the seventh power of their distance, and the shares are then adjusted to meet Born and Huang's conditions of rotational invariance and zero stress. That leaves the modes at the superlattice's own wavevectors as they were calculated.", "The zone's boundary is listed only where a wave doubles the cell. The softest mode there has 49% of its kinetic energy on Se, 30% on Ba and 13% on Ga, and moves the atoms mostly along a. Ba moves furthest.", "The dispersion's lines are in the reciprocal axes of the conventional cell, and run from Γ up to the wave that doubles the primitive cell. A point with * is interpolated, which is least sure for the lowest branches, and can make a real mode imaginary, or an imaginary one real. At ζ = 0 the longitudinal modes have their shift for that direction."]}, "run_times": {"this_property": ["r²SCAN+rVV10 single point, 280 runs: from 7 s (10 atoms, 128 k-points) to 67 s (20 atoms, 4×4×4 k-mesh) on 16 vCPUs, summing to 2.2 h.", "r²SCAN DFPT permittivity and Born charges with their ground state (10 atoms, 60 k-points, further k-points of its own for the field's response): 47 s on 16 vCPUs (AMD EPYC).", "phonopy, phonon spectrum and thermal properties from given force constants (10 atoms): 3 s on 4 vCPUs (Intel Xeon).", "phonopy, phonon spectrum and thermal properties from given force constants (10 atoms): 22 s on 1 vCPU (Intel Xeon).", "phonopy, phonon density of states from given force constants (10 atoms): 8 s on 1 vCPU (Intel Xeon).", "phonopy, phonon dispersion from given force constants (10 atoms): 1 s on 1 vCPU (Intel Xeon).", "Together these used 35 vCPU-hours."]}}